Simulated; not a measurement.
{"formula": "BaSeO4", "space_group": "Pnma", "property": "orbital make-up of the electronic states", "method": {"name": "r²SCAN, with Löwdin's projections of the states", "program": "our DFT code", "known_error": "In our tests on 61 crystals, our DFT code and VASP agreed within 0.05 eV on a centre and 1 point on a share nine times in ten, but another choice of orbitals often changes a share by 10 to 60% of itself, and typically moves a centre by 0.1 eV, or by 0.3 for an early metal's d and 0.7 for a metal's p."}, "notes": ["Our DFT code projects the states on free atoms' orbitals, made orthogonal by Löwdin's method, and our own script averages over energy, so counts and shares are approximate.", "A shell's centre is the mean energy of the middle 80% of its filled states, over all its element's atoms, and its marks are the means around their 10% and 90% points. Its count includes its share of the bonds, so a formally empty shell has one too.", "What a shell has below the lowest energy that is counted, as in the 2s bands of N, O and F, is left out, so its count can be short.", "Energies are from the valence-band top, and states are counted down to −12 eV, or −17 for Ba 5p. A shell may have gaps between its marks, so its centre is a mean and needn't be a level. Weight in a distant band can pull a mark far out, and the centre too.", "The shares of the highest filled and the lowest empty state are means over any states that are degenerate with them. Those within 0.3 eV can differ, since a flatter band nearby can outweigh that state.", "The empty d shell of Ba is projected on for the shares, and not for the counts.", "The d shell of Ba is wide enough to take in part of the neighbours' states, so its weight in the filled states can be too high.", "These states are calculated without spin–orbit coupling, which would split Ba 5p and Se 4p.", "The remaining notes are on the crystal's structure and ground state.", "The gap in r²SCAN is typically 20 to 30% too narrow, by our tests."], "caution": "Some of these results are doubtful; see the notes after them.", "structure": {"cell": {"a": 9.044, "b": 5.694, "c": 7.381}, "sites": [["Ba", "4c", 0.1819, 0.25, 0.1584], ["Se", "4c", 0.065, 0.25, 0.6846], ["O", "4c", 0.2025, 0.25, 0.539], ["O", "4c", 0.402, 0.25, 0.9114], ["O", "8d", 0.0807, 0.0159, 0.8158]], "relaxed_in": "r²SCAN", "starting_structure": "a measured one from the Crystallography Open Database"}, "values": {"filled_shells": {"Ba 5p": {"electrons_per_atom": 6.0, "centre_eV": -9.76, "lower_mark_eV": -10.1, "upper_mark_eV": -8.5}, "Se 4p": {"electrons_per_atom": 1.4, "centre_eV": -4.84, "lower_mark_eV": -5.2, "upper_mark_eV": -4.0}, "O 2p": {"electrons_per_atom": 5.0, "centre_eV": -1.81, "lower_mark_eV": -5.5, "upper_mark_eV": -0.2}}, "shares_within_0.3_eV_of_the_valence_band_top_percent": {"O 2p": 98, "Ba 5d": 1, "the rest": 1}, "shares_within_0.3_eV_of_the_conduction_band_bottom_percent": {"O 2p": 33, "Ba 5d": 1, "the rest": 66}, "shares_of_the_highest_filled_state_percent": {"O 2p": 99, "the rest": 1}, "shares_of_the_lowest_empty_state_percent": {"O 2p": 29, "the rest": 70}}, "ground_state": {"method": "r²SCAN", "program": "our DFT code", "energy_above_hull_meV_per_atom": 0, "magnetic_order": "none"}, "notes_on_the_results": {"notes": ["The highest energy at which Ba 5p holds most of the states is −9.64 eV, and the next band begins 0.50 eV above that.", "The rest of the states lies in shells that aren't named, such as most elements' outer s, or in no orbital, as between the atoms. At the conduction-band bottom it is so large that the named shells are a poor description. Most metals' empty p shells aren't projected on, so their neighbours' counts and shares take in part of that weight."]}, "run_times": {"this_property": ["Our DFT code, r²SCAN single point with density of states, 2 runs (24 atoms, 60 k-points, 480-point k-mesh for the density of states): 31 to 38 s each on 16 vCPUs (AMD EPYC).", "Of these, the runs added for the analysis of the shells (methods run: r²SCAN) used 10 vCPU-minutes.", "Of these, the runs added for the analysis of the band edges (methods run: r²SCAN) used 8.3 vCPU-minutes.", "A calculation may also rest on runs that weren't added for it."]}}